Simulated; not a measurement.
{"formula": "CsCuHgS2", "space_group": "P2/c", "property": "Bader charges", "method": {"name": "r²SCAN+rVV10, with Bader's analysis of the density", "program": "our DFT code", "known_error": "In our tests on over 100 crystals, our DFT code's and VASP's mean charges of an element differed by 0.01 e in the median, and by about 0.3 e at most, in perchlorates, where our DFT code's match a calculation with all the electrons."}, "notes": ["A Bader charge is not an oxidation state: in a salt it's usually smaller, and in an alloy it also counts how the atoms share the space.", "Our own script averages the atoms' charges, and gives any maximum of the density on a bond between two like atoms of a non-metal or metalloid to those atoms.", "The values leave out spin–orbit coupling.", "The remaining notes are on the crystal's structure and ground state.", "r²SCAN+rVV10 puts Cu's and Ag's filled d levels too high, so such a compound's gap is typically 0.6 to 1.1 eV too narrow, and can close."], "values": {"mean_charges_e": {"Cs": 0.82, "Cu": 0.38, "Hg": 0.48, "S": -0.84}, "mean_basin_volumes_Å3": {"Cs": 36.2, "Cu": 17.2, "Hg": 22.4, "S": 28.3}}, "structure": {"cell": {"a": 7.815, "b": 5.762, "c": 6.54, "beta": 115.83}, "sites": [["Cs", "2e", 0, 0.2553, 0.25], ["Cu", "2b", 0.5, 0.5, 0], ["Hg", "2f", 0.5, 0.939, 0.25], ["S", "4g", 0.2868, 0.2367, 0.9133]], "relaxed_in": "r²SCAN+rVV10", "starting_structure": "a calculated one from the Alexandria database"}, "ground_state": {"method": "r²SCAN+rVV10", "program": "our DFT code", "energy_above_hull_meV_per_atom": 47, "magnetic_order": "none"}, "run_times": {"this_property": ["Our DFT code, r²SCAN+rVV10 single point with Bader charges (10 atoms, 150 k-points): 9 s on 16 vCPUs (Intel Xeon)."]}}